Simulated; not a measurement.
{"formula": "Fe2RuPt9", "space_group": "P4/mmm", "property": "orbital make-up of the electronic states", "method": {"name": "r²SCAN, with Löwdin's projections of the states", "program": "our DFT code", "known_error": "In our tests on 61 crystals, our DFT code and VASP agreed within 0.05 eV on a centre and 1 point on a share nine times in ten, but another choice of orbitals often changes a share by 10 to 60% of itself, and typically moves a centre by 0.1 eV, or by 0.3 for an early metal's d and 0.7 for a metal's p."}, "notes": ["Our DFT code projects the states on free atoms' orbitals, made orthogonal by Löwdin's method, and our own script averages over energy, so counts and shares are approximate.", "A shell's centre is the mean energy of the middle 80% of its filled states, over all its element's atoms, and its marks are the means around their 10% and 90% points. Its count includes its share of the bonds, so a formally empty shell has one too.", "Energies are from the Fermi level, and states are counted down to −12 eV. A shell may have gaps between its marks, so its centre is a mean and needn't be a level. Weight in a distant band can pull a mark far out, and the centre too.", "Densities of states are of both spins, and are converged to about 5%, except beside narrow peaks and in dips. Those at the Fermi level are averaged over about 0.1 eV, so beside a steep edge they take in its tail.", "The rest of the states lies in shells that aren't named, such as most elements' outer s, or in no orbital, as between the atoms. Most metals' empty p shells aren't projected on, so their neighbours' counts and shares take in part of that weight.", "These states are calculated without spin–orbit coupling, which would split Pt 5d.", "The remaining notes are on the crystal's structure and ground state.", "r²SCAN puts the magnetic metals Cr, Fe and Co too low in energy beside many of their compounds, so one that has been made can seem unstable, most of all where that element is among its competing phases.", "The magnetic orders were compared without spin–orbit coupling, which is strong on Ru, and can change which is lowest.", "r²SCAN can give a metal moments that are too large, or that the real one lacks, and can choose the wrong order."], "values": {"filled_shells": {"Fe 3d": {"electrons_per_atom": 6.3, "centre_eV": -4.24, "lower_mark_eV": -6.3, "upper_mark_eV": -1.4}, "Ru 4d": {"electrons_per_atom": 7.1, "centre_eV": -3.02, "lower_mark_eV": -6.2, "upper_mark_eV": -0.6}, "Pt 5d": {"electrons_per_atom": 9.0, "centre_eV": -3.72, "lower_mark_eV": -6.3, "upper_mark_eV": -1.1}}, "states_at_the_fermi_level_per_eV_per_atom": 0.78, "mean_states_per_eV_per_atom_in_ranges_from_the_fermi_level": {"−1.5 to 0 eV": 0.92, "−0.3 to 0 eV": 0.79, "0 to 0.3 eV": 0.69, "0 to 1.5 eV": 0.89}, "shares_at_the_fermi_level_percent": {"Pt 5d": 73, "Fe 3d": 11, "Ru 4d": 8, "the rest": 7}, "states_at_the_fermi_level_per_eV_per_atom_of_its_element": {"Fe 3d": 0.52, "Ru 4d": 0.77, "Pt 5d": 0.77}}, "structure": {"cell": {"a": 3.903, "c": 11.65}, "sites": [["Fe", "2g", 0, 0, 0.3343], ["Ru", "1a", 0, 0, 0], ["Pt", "1c", 0.5, 0.5, 0], ["Pt", "2e", 0, 0.5, 0.5], ["Pt", "2h", 0.5, 0.5, 0.3354], ["Pt", "4i", 0, 0.5, 0.1705]], "relaxed_in": "r²SCAN", "starting_structure": "a calculated one from the Alexandria database"}, "ground_state": {"method": "r²SCAN", "program": "our DFT code", "energy_above_hull_meV_per_atom": 29, "magnetic_order": "antiferromagnetic"}, "notes_on_the_results": {"notes": ["Within 1.5 eV of the Fermi level the density of states, per eV and atom and averaged over about 0.1 eV, is highest (1.81) at +0.70 eV. It stays above half of that from +0.43 to +0.93 eV. Within 1.5 eV of the Fermi level it is lowest (0.37) at +1.35 eV."]}, "run_times": {"this_property": ["Our DFT code, r²SCAN single point with density of states (24 atoms, 147 k-points, 864-point k-mesh for the density of states, spin-polarised): 3.2 min on 16 vCPUs (AMD EPYC)."]}}